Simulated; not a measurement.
{"formula": "MgCd4S5", "space_group": "R3m", "property": "point defect", "of": {"defect": "Li on Cd's site", "site": ["Cd", "3a", 0, 0, 0.7991]}, "method": {"name": "HSE06 supercell at one k-point, with the atoms held where r²SCAN+rVV10 left them after a search in PBEsol, and corrected for its size", "program": "VASP 6.6.1, with our DFT code for the band gap and the permittivities, and pydefect 0.10.1 for the correction", "known_error": "Only two deep acceptors' levels were checked, which were 0.06 and 0.13 eV deeper than measured; it binds localised holes less deeply than our study in r²SCAN, by up to 2 eV in the widest gaps."}, "notes": ["This Li has no valence electron left to give once the defect's charge is −1, so at +1 the further holes are on the host's atoms, some of which may have formed a new bond. Only the nearest neighbours are listed, so longer bonds may be left out.", "The remaining notes are on the crystal's structure and ground state.", "The gap in r²SCAN+rVV10 is typically 20 to 30% too narrow, by our tests."], "structure": {"cell": {"a": 4.108, "c": 50.325}, "sites": [["Mg", "3a", 0, 0, 0], ["Cd", "3a", 0, 0, 0.2], ["Cd", "3a", 0, 0, 0.398], ["Cd", "3a", 0, 0, 0.6008], ["Cd", "3a", 0, 0, 0.7991], ["S", "3a", 0, 0, 0.1497], ["S", "3a", 0, 0, 0.3476], ["S", "3a", 0, 0, 0.5506], ["S", "3a", 0, 0, 0.7488], ["S", "3a", 0, 0, 0.9515]], "relaxed_in": "r²SCAN+rVV10", "starting_structure": "a calculated one from the Alexandria database"}, "values": {"host_band_gap_eV": 2.39, "stable_charges": [1, -1], "transition_levels": [{"charges": "+1/-1", "above_valence_band_eV": 0.43, "below_conduction_band_eV": 1.95}]}, "ground_state": {"method": "r²SCAN+rVV10", "program": "our DFT code", "energy_above_hull_meV_per_atom": 16, "magnetic_order": "none"}, "notes_on_the_results": {"notes": ["Charges from +1 to −1 were calculated, in a supercell of 70 atoms whose images lie 10.9 Å apart. There, at one mean-value k-point, away from Γ, VASP relaxed ten defect structures with PBEsol, and then, with r²SCAN+rVV10, the best at each charge that the defect held. A relaxation stops, often at its first step in the second functional, once it is predicted to gain under 4 meV more in the first or 8 meV in the second, and that gain is counted. One that runs out of steps may have up to 50 meV left. The size correction (after Kumagai and Oba) uses a static permittivity of 8.2 to 8.3 by axis. Of three sites it is on the one that is lowest at a charge of −1, by 0.01 and 0.06 eV in PBEsol. Its other charges were started only there, and on another site its levels may differ. Of the four sites that Cd has, only three were calculated.", "VASP then ran HSE06 on four of the defect's structures and on the perfect cell, with the atoms held. Those are the states that were stable in r²SCAN or might become so, and the hybrid hasn't tested any other charge. The valence-band top is the perfect cell's highest level, moved by r²SCAN's step from its k-point to the true top, and the gap of 2.4 eV is HSE06's by our DFT code.", "As the Fermi level rises through the gap, the defect's charge goes from +1 to −1. (+1/−1) lies 0.43 eV above the valence-band top and 1.95 eV below the conduction-band bottom. It takes more than one electron at once (negative U), and there the charge 0 lies 0.23 eV higher.", "Counting from the valence-band top, the study from r²SCAN+rVV10's energies, in the same gap, has (+1/0) unsettled at 0.08 eV; (0/−1) at 0.42 eV. That study's energy at a charge of 0 isn't plain r²SCAN's, whose self-interaction tends to spread a carrier. The trapped hole's energy is taken from its orbital, as calculated in the same structure without that carrier.", "At a charge of −1, it has 4 S at 2.41 to 2.44 Å, where Cd had 4 S at 2.53 Å. At a charge of +1, it has 4 S at 2.29 to 2.42 Å, where Cd had 4 S at 2.53 Å, and lies 0.4 Å off the site, and 2 S atoms have moved 1.0 to 1.1 Å off their sites.", "With self-interaction taken out, the study in r²SCAN traps a hole 0.42 eV from the valence-band top, at a charge of 0. Methods can differ by half an eV or more on such a carrier, even on one structure."]}, "run_times": {"this_property": ["Our DFT code, r²SCAN single point, 2 runs (10 atoms): 7 s (49 k-points) and 14 s (196 k-points) on 4 vCPUs (AMD EPYC).", "Our DFT code, r²SCAN single point with band energies, 3 runs (10 atoms): from 8 s (49 k-points, bands at 3 k-points) to 14 s (49 k-points, bands at 28 k-points) on 4 vCPUs (AMD EPYC), summing to 35 s.", "Our DFT code, HSE06 single point (10 atoms, 49 k-points): 30 s on 16 vCPUs (AMD EPYC).", "Our DFT code, r²SCAN DFPT Γ-point phonons, permittivity and Born charges with their ground state (10 atoms, 100 k-points, further k-points of its own for the field's response): 67 s on 16 vCPUs (AMD EPYC).", "pydefect, finite-size charge corrections, 18 runs: 2 to 4 s each on 4 vCPUs, summing to 45 s.", "Its runs, timed or not, include those on the perfect crystal, and the semilocal search for the defect's structures."]}}